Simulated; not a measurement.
{"formula": "Sr5FeMo4O15", "space_group": "P1", "property": "altermagnetism and spin splitting", "method": {"name": "r²SCAN+U (U = 2.5 eV on Fe and 2.7 eV on Mo)", "program": "dft", "known_error": "Its classing of a given order agreed with a second analysis for all 137 antiferromagnets in our tests, so it is as sure as the calculated order and structure."}, "notes": ["These values belong to the calculated collinear order, which may well not be the real one, and another order would have others.", "The remaining notes are on the crystal's structure and ground state.", "The gap in r²SCAN+U may be too narrow, but a U on Mo or W can also open a gap in a crystal that is really a metal.", "r²SCAN+U can choose the wrong magnetic order, or give one to a crystal that really has none.", "With a U, an order of the d orbitals can distort a crystal far more than it really does."], "structure": {"cell": {"a": 5.603, "b": 6.922, "c": 8.972, "alpha": 74.31, "beta": 71.9, "gamma": 89.58}, "sites": [["Sr", "1a", 0, 0, 0], ["Sr", "1a", 0.19, 0.7935, 0.6219], ["Sr", "1a", 0.4032, 0.6024, 0.2022], ["Sr", "1a", 0.6022, 0.3908, 0.8129], ["Sr", "1a", 0.7939, 0.1873, 0.4192], ["Fe", "1a", 0.5899, 0.8951, 0.8144], ["Mo", "1a", 0.0015, 0.4961, 0.0117], ["Mo", "1a", 0.2027, 0.2918, 0.6107], ["Mo", "1a", 0.396, 0.0948, 0.2111], ["Mo", "1a", 0.7965, 0.6952, 0.4115], ["O", "1a", 0.036, 0.5153, 0.4967], ["O", "1a", 0.0566, 0.9212, 0.2913], ["O", "1a", 0.0997, 0.3932, 0.8131], ["O", "1a", 0.2396, 0.3201, 0.0999], ["O", "1a", 0.2868, 0.7053, 0.9079], ["O", "1a", 0.2962, 0.1875, 0.4095], ["O", "1a", 0.3874, 0.0833, 0.7116], ["O", "1a", 0.5078, 0.9941, 0.0142], ["O", "1a", 0.5267, 0.4704, 0.5243], ["O", "1a", 0.5359, 0.8559, 0.3347], ["O", "1a", 0.7091, 0.7894, 0.6007], ["O", "1a", 0.7291, 0.2757, 0.1258], ["O", "1a", 0.7835, 0.6814, 0.9151], ["O", "1a", 0.8887, 0.6008, 0.2192], ["O", "1a", 0.8913, 0.1029, 0.7037]], "relaxed_in": "r²SCAN+U (U = 2.5 eV on Fe and 2.7 eV on Mo)", "starting_structure": "a calculated one from the Materials Project"}, "values": {"is_altermagnet": false, "largest_spin_moment_within_a_sphere_μB": 3.92}, "ground_state": {"method": "r²SCAN+U", "program": "dft", "energy_above_hull_meV_per_atom": 14, "magnetic_order": "antiferromagnetic"}, "notes_on_the_results": {"notes": ["In the calculated order, spins are opposed in all of the Fe–Mo2 pairs at 3.91 Å and in none of the Mo1–Mo3 pairs at 3.93 Å. An element's sites are numbered as they come in the structure. The real crystal's pattern can be another.", "It isn't an altermagnet, since a translation takes one spin's atoms to the other's, which makes the two spins' bands the same at every k-point. None of the orders that were searched is one.", "The remaining notes are on the crystal's structure and ground state.", "The crystal's relaxation began in space group C2/m with 25 atoms in the primitive cell, and didn't keep that symmetry."]}}